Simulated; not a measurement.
{"title": "Cl* + H* → HCl(g), at neighbouring atoms of two dimers in one row (Si–Cl and Si–H) on Si(001)-2×1, with one As atom in the nearest like top site that isn't bonded to the site", "sort": "recombinative desorption", "process": "epitaxy on Si from the vapour, or its doping, pretreatment or contamination", "equation": "Cl* + H* → HCl(g)", "surface": "Si(001)-2×1, with one As atom in the nearest like top site that isn't bonded to the site: rows of dimers, eight to a cell. It is clean but for the reacting site. The site is neighbouring atoms of two dimers in one row (Si and Si), of which the first bears Cl and the second H. In the equation, * marks a group on the surface.", "series": [{"series": "recombinative desorption, as a guest atom changes (reaction: Cl* + H* → HCl(g); crystal: Si; face: (001)-2×1; cover of the other sites: none; at neighbouring atoms of two dimers in one row (Si–Cl and Si–H))", "what_changes": "a guest atom", "here": "with one As atom in the nearest like top site that isn't bonded to the site"}, {"series": "recombinative desorption, as the reaction changes (crystal: Si; face: (001)-2×1; cover of the other sites: none; site: neighbouring atoms of two dimers in one row; a guest atom: with one As atom in the nearest like top site that isn't bonded to the site)", "what_changes": "the reaction", "here": "Cl* + H* → HCl(g), at neighbouring atoms of two dimers in one row (Si–Cl and Si–H)"}, {"series": "recombinative desorption, as the site changes (reaction: Cl* + H* → HCl(g); crystal: Si; face: (001)-2×1; cover of the other sites: none; a guest atom: with one As atom in the nearest like top site that isn't bonded to the site)", "what_changes": "the site", "here": "at neighbouring atoms of two dimers in one row (Si–Cl and Si–H)"}, {"series": "recombinative desorption, as the cover of the other sites changes (reaction: Cl* + H* → HCl(g); crystal: Si; face: (001)-2×1; a guest atom: with one As atom in the nearest like top site that isn't bonded to the site; at neighbouring atoms of two dimers in one row (Si–Cl and Si–H))", "what_changes": "the cover of the other sites", "here": "none"}], "method": {"slab": "The slab has 7 atomic layers, and was built at the bulk's r²SCAN+rVV10 lattice constants. Its lowest two layers are held, as is the underside's ending of H. The top's reconstruction and cover were chosen, and weren't tested against others. For this record DFT relaxed all but the 64 held atoms of the slab's 146 (Si₁₁₁AsH₃₃Cl), in a periodic cell of 15.37 by 15.37 Å at 90° (2.36 nm²) that is 22.5 Å high.", "dft": "Plane-wave PAW DFT in our DFT code, with a cutoff of 510 eV (around which the plane waves fade out), the single k-point (0.25, 0.25), Gaussian smearing of 0.02 eV and a dipole correction. Each gas is one molecule in a box, at the same cutoff. Structures were converged on r²SCAN+rVV10's own forces, to 0.03 eV/Å unless a doubt says otherwise, by our optimiser, in which a learned potential only chooses the next point. Each energy is then a single point with a search for lower electronic states, magnetic ones included. The values in HSE06-D3(BJ), rev-vdW-DF2 and RPBE are such single points on r²SCAN+rVV10's structures, and not those methods' own minima or saddles. RPBE has no dispersion term, so can put a state that dispersion binds, as it does a large adsorbed molecule, far too high.", "search": "Paths were searched with the potential PET-MAD (PET-MAD-S 1.6, learned from r²SCAN without spin), with D3(BJ) added. From 1 choice of reacting atoms it relaxed 95 poses with the bonds half made, tried to climb from 1 of them to saddles, and drove the bonds from 10 other starts, and found 8 paths, repeats included. 2 of the lowest paths were then tried in DFT. The record gives one that runs downhill from the gas if there is one, and otherwise the lowest, preferring those without side reactions. A lower path, or another reaction altogether, may exist.", "zero_point_terms": "They are harmonic, from the vibrations of 9 atoms at and around the reacting bonds, with all the others held. Each is for r²SCAN+rVV10's own states, and needn't suit a method whose value is between others."}, "known_errors": ["This sort of step missed our check against measurements. Against 6 measured barriers to the desorption of H₂ from Si, Ge and diamond, and of HCl and HBr from Ge, with zero-point terms added and the lowest of our mechanisms for each, r²SCAN+rVV10 was off by 0.33 eV on average (15% of their mean size), and too high in 4. On the same structures the error was 0.34 eV (15%) in HSE06-D3(BJ), 0.43 eV (19%) in rev-vdW-DF2, 0.49 eV (21%) in RPBE. Of 8 differences over 0.3 eV between those cases, r²SCAN+rVV10 had the right sign in 8, and was off by 0.63 eV (39%) on average. Most of the references rest on desorption peaks with an assumed prefactor, and are uncertain by about 15%. The largest misses, on diamond, are each for one mechanism. ", "In 94 random steps of this kind, a second search with two to four times the tries found a path more than 0.1 eV lower, or one with no barrier, in 6, where barriers averaged 1.0 eV. Six slower ones hadn't ended, and neither search can find a mechanism that wasn't among its routes.", "On our structures, mostly of non-metals, VASP's single points repeated 133 of r²SCAN+rVV10's barriers to 0.008 eV on average (1% of their mean size), and 159 reaction energies to 0.012 eV (1%). A finer k-mesh moved such values by under 0.01 eV on average (under 1%), and by 0.17 eV at most.", "Energies are electronic ones, extrapolated to no smearing, with no zero-point, thermal or entropy terms and no spin–orbit coupling. They hold for this slab and coverage, and the slab's size wasn't varied for this case."], "doubts": ["Some of these results are doubtful; see the notes after them."], "reacting_bonds": {"site_and_mechanism": "the two groups join and leave", "bonds_to_form": ["Cl146–H145"], "bonds_to_break": ["Si15–H145"], "bonds_free_to_break_or_stay": ["Si11–Cl146"]}, "outcome": "No saddle was found. The atoms were dragged into the product's bonding, and fell out of it when they were let go. So as far as it was followed, the step needs only the rise to the products apart. The rest of the way to the gas wasn't calculated.", "values": [{"quantity": "rise with no saddle", "definition": "The energy of the products apart less that of the surface before the step. r²SCAN+rVV10 found no saddle on the way. The other methods didn't test for one.", "eV": {"r²SCAN+rVV10": 2.86, "HSE06-D3(BJ)": 2.75, "rev-vdW-DF2": 2.44, "RPBE": 2.12}, "agreement": "The slab's 3 methods with dispersion span 0.42 eV, or 15% of r²SCAN+rVV10's value.", "zero_point_term_to_add_eV": {"r²SCAN+rVV10": -0.08}}, {"quantity": "reaction energy", "definition": "The energy of the products apart less that of the surface before the step. It's negative where the step releases energy. The surface after is the lowest of 3 relaxed forms.", "eV": {"r²SCAN+rVV10": 2.86, "HSE06-D3(BJ)": 2.75, "rev-vdW-DF2": 2.44, "RPBE": 2.12}, "agreement": "The slab's 3 methods with dispersion agree on the sign, and span 0.42 eV, or 15% of r²SCAN+rVV10's value. RPBE, without dispersion, has the same sign as r²SCAN+rVV10.", "zero_point_term_to_add_eV": {"r²SCAN+rVV10": -0.08}}], "notes": ["HSE06-D3(BJ)'s values are less sure, since the program warned of the surface before the step and the surface after the step (dispersion reference change)."], "states": {"about": "All of these are r²SCAN+rVV10's, unless a key names another method. An atom's number is its place in the cell, and a bonded neighbour is any atom within about 1.3 times the sum of the covalent radii, which at a saddle can be a mere contact. Energies count from the surface before the step, with any arriving gas far away. Stiff vibrations are the harmonic ones above 1300 cm⁻¹, of the atoms around the reacting bonds alone. Bader's charges are left out where their basins were doubtful, and on a slab with covalent bonds between like atoms, where their signs can mislead. Löwdin's are on another scale, and are too positive by the electrons that their orbitals miss, as their mean shows. Atoms' moments are Hirshfeld's. A slab's gap and edges are those of the whole thin slab at its k-points, surface states and underside included, so they aren't the material's own. Those points omit Γ, so they can overstate even the slab's gap, and serve only to compare states. Where a molecule has no bound empty level, its LUMO is a state of its box. The dipole is the whole cell's, and is positive where its positive end is on top.", "in_order": [{"state": "the surface before the step", "is": "a minimum", "energy_eV": 0.0, "lengths_Å": {"Cl146–H145": 3.9, "Si15–H145": 1.49, "Si11–Cl146": 2.08}, "stiff_vibrations_per_cm": [2174], "bonded_neighbours_Å": {"Si11": "Cl146 2.08, Si27 2.36, Si23 2.36, Si12 2.40", "Si15": "H145 1.49, Si27 2.36, Si31 2.36, Si16 2.40", "H145": "Si15 1.49", "Cl146": "Si11 2.08"}, "loewdin_charges_e": {"Si11": 0.38, "Si15": 0.17, "H145": -0.03, "Cl146": -0.24, "mean of all atoms": 0.04}, "moments_muB": {"cell": 1.0, "Si16": 0.56, "Si8": 0.55, "Si12": -0.54}, "gap_eV": {"r²SCAN+rVV10": 0.63, "HSE06-D3(BJ)": 0.99}, "band_edges_from_the_vacuum_eV": {"r²SCAN+rVV10": {"highest_filled": -5.35, "lowest_empty": -4.72}, "HSE06-D3(BJ)": {"highest_filled": -5.5, "lowest_empty": -4.52}}, "dipole_e_Å": -0.34}, {"state": "the path's start", "is": "a minimum", "energy_eV": 0.0, "lengths_Å": {"Cl146–H145": 3.9, "Si15–H145": 1.49, "Si11–Cl146": 2.08}}, {"state": "the path's end", "is": "no minimum, but the point to which the atoms were dragged", "energy_eV": 2.32, "lengths_Å": {"Cl146–H145": 1.62, "Si15–H145": 2.14, "Si11–Cl146": 2.21}}, {"state": "the surface after the step", "is": "a minimum", "bonded_neighbours_Å": {"Si11": "Si12 2.31, Si27 2.38, Si23 2.39", "Si15": "Si31 2.34, Si27 2.34, Si16 2.34"}, "loewdin_charges_e": {"Si11": -0.13, "Si15": 0.24, "mean of all atoms": 0.04}, "moments_muB": {"cell": 1.0, "Si8": 0.56}, "gap_eV": {"r²SCAN+rVV10": 0.6, "HSE06-D3(BJ)": 0.97}, "band_edges_from_the_vacuum_eV": {"r²SCAN+rVV10": {"highest_filled": -5.32, "lowest_empty": -4.72}, "HSE06-D3(BJ)": {"highest_filled": -5.48, "lowest_empty": -4.52}}, "dipole_e_Å": -0.32}, {"state": "the leaving gas", "is": "a molecule of HCl", "lengths_Å": {"Cl146–H145": 1.28}, "stiff_vibrations_per_cm": [2972], "bonded_neighbours_Å": {"H145": "Cl146 1.28", "Cl146": "H145 1.28"}, "loewdin_charges_e": {"H145": 0.28, "Cl146": -0.19, "mean of all atoms": 0.05}, "homo_lumo_gap_eV": {"r²SCAN+rVV10": 7.77, "HSE06-D3(BJ)": 8.29}}]}, "structures": {"about": "Positions in Å of the reacting groups and the atoms that hold them, with the vacuum along +z. The slab is periodic in its plane, so two bonded atoms may be printed a cell apart. The minima and saddles are r²SCAN+rVV10's.", "the path's start": "Si11 8.37 7.66 14.94; Si12 10.77 7.69 14.93; Si15 8.36 11.54 15.00; Si16 10.76 11.52 14.96; Si23 7.80 5.70 13.75; Si27 7.77 9.62 13.77; Si31 7.79 13.50 13.81; H145 7.85 11.52 16.40; Cl146 7.58 7.65 16.86", "the surface after the step": "Si11 8.27 7.64 15.21; Si12 10.49 7.72 14.54; Si15 8.67 11.53 14.55; Si16 10.90 11.53 15.28; Si23 7.83 5.78 13.78; Si27 7.78 9.50 13.81; Si31 7.78 13.56 13.81"}, "notes_on_the_results": {"doubts": ["Another proposed path, which might be lower, came to nothing in DFT. The path has a hump, at which no saddle was found."]}, "run_times": ["relaxations with the learned potential PET-MAD and D3(BJ) (146 atoms): 96 s on 8 vCPUs (AMD EPYC).", "r²SCAN+rVV10 relaxation in our DFT code, with the learned potential PET-MAD choosing the steps, 7 runs (144 to 146 atoms): 379 to 728 s each on 16 vCPUs (AMD EPYC).", "r²SCAN+rVV10 single point in our DFT code, with a search for lower electronic states, 9 runs (144 to 146 atoms): 273 to 637 s each on 16 vCPUs (AMD EPYC, Intel Xeon).", "search for the step's paths with the learned potential PET-MAD and D3(BJ) (146 atoms): 2,618 s on 16 vCPUs (Intel Xeon).", "r²SCAN+rVV10 search for saddles and their ends in our DFT code, with the learned potential PET-MAD choosing the steps (146 atoms): 15,882 s on 16 vCPUs (AMD EPYC).", "r²SCAN+rVV10 relaxation of a molecule in our DFT code, with the learned potential PET-MAD choosing the steps (2 atoms): 21 s on 8 vCPUs (AMD EPYC).", "r²SCAN+rVV10 single point of a molecule in our DFT code, with a search for lower electronic states (2 atoms): 26 s on 8 vCPUs (AMD EPYC).", "rev-vdW-DF2 single point of a molecule in our DFT code, with a search for lower electronic states (2 atoms): 20 s on 8 vCPUs (AMD EPYC).", "RPBE single point of a molecule in our DFT code, with a search for lower electronic states (2 atoms): 11 s on 8 vCPUs (AMD EPYC).", "HSE06-D3(BJ) single point of a molecule in our DFT code, with a search for lower electronic states (2 atoms): 21 s on 8 vCPUs (AMD EPYC).", "rev-vdW-DF2 single point in our DFT code, with a search for lower electronic states, 2 runs (144 to 146 atoms): 184 to 196 s each on 16 vCPUs (AMD EPYC).", "RPBE single point in our DFT code, with a search for lower electronic states, 2 runs (144 to 146 atoms): 110 to 238 s each on 16 vCPUs (AMD EPYC).", "HSE06-D3(BJ) single point in our DFT code, with a search for lower electronic states, 2 runs (144 to 146 atoms): 19 to 20 s each on one H200.", "r²SCAN+rVV10 force constants by finite differences in our DFT code, 2 runs (144 to 146 atoms): 2,301 to 2,771 s each on 16 vCPUs (AMD EPYC).", "r²SCAN+rVV10 force constants by finite differences in our DFT code (2 atoms): 43 s on 8 vCPUs (AMD EPYC)."]}